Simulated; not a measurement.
{"formula": "Li3Ni4FeO8", "space_group": "P-1", "property": "effective masses", "method": {"name": "r²SCAN+U without spin–orbit coupling or phonons, as the bare bands' conductivity masses, averaged over each edge's carriers at 300 K", "program": "The DFT code and BoltzTraP2 26.3.1", "known_error": "We have no test on magnets, whose masses depend strongly on the functional and the U."}, "notes": ["A carrier's mass is the harmonic mean over directions.", "The distance to the next band is the least at one k-point, among the states within 0.1 eV of the edge.", "A density-of-states mass is that of one band with both spins which would hold as many carriers.", "The moments are held in their order, which a real crystal may have lost at 300 K. Another order, even of nearly the same energy, can halve or double a heavy mass.", "These masses can depend strongly on the U, and with the same U two codes differed by a quarter in one of our tests. Real carriers in such a crystal may hop as small polarons, which are left out.", "Coordinates of k are in the reciprocal axes of the conventional cell.", "The remaining notes are on the crystal's structure and ground state.", "In our tests on oxides, the gap in r²SCAN with a U missed measured ones by 0.5 eV on average, and was about as often too wide as too narrow.", "r²SCAN+U can choose the wrong magnetic order, or give one to a crystal that really has none.", "With a U, an order of the d orbitals can distort a crystal far more than it really does."], "caution": "Some of these results are doubtful; see the notes after them.", "values": {"electron_mass_mₑ": 2.3, "electron_masses_by_direction_mₑ": {"at 14° from b": 1.6, "at 21° from [10−1]": 2.5, "at 17° from the normal to the ab plane": 3.6}, "electron_density_of_states_mass_mₑ": 2.2, "effective_density_of_conduction_states_at_300_K_per_cm3": 7.9e+19, "conduction_bottom_at": "near k = (0.24, 0.46, −0.53)", "distance_to_the_next_conduction_band_of_its_spin_eV": 1.59, "distance_to_the_conduction_bottom_of_the_other_spin_eV": 0.2, "hole_mass_mₑ": 1.7, "hole_masses_by_direction_mₑ": {"at 13° from [110]": 1.0, "at 2° from [011]": 2.2, "at 13° from [101]": 2.6}, "hole_density_of_states_mass_mₑ": 1.1, "effective_density_of_valence_states_at_300_K_per_cm3": 2.8e+19, "valence_top_at": "Γ", "distance_to_the_next_valence_band_of_its_spin_eV": 0.06, "distance_to_the_valence_top_of_the_other_spin_eV": 0.33}, "structure": {"cell": {"a": 5.801, "b": 5.808, "c": 5.842, "alpha": 90.5, "beta": 119.55, "gamma": 119.56}, "sites": [["Li", "1a", 0, 0, 0], ["Li", "1c", 0, 0.5, 0], ["Li", "1d", 0.5, 0, 0], ["Ni", "1e", 0.5, 0.5, 0], ["Ni", "1f", 0.5, 0, 0.5], ["Ni", "1g", 0, 0.5, 0.5], ["Ni", "1h", 0.5, 0.5, 0.5], ["Fe", "1b", 0, 0, 0.5], ["O", "2i", 0.0006, 0.7345, 0.2719], ["O", "2i", 0.0354, 0.2782, 0.2865], ["O", "2i", 0.4824, 0.2342, 0.7481], ["O", "2i", 0.4894, 0.2637, 0.2629]], "relaxed_in": "r²SCAN+U (U = 2.4 eV on Ni and 2.5 eV on Fe)", "starting_structure": "a calculated one from the Materials Project"}, "ground_state": {"method": "r²SCAN+U", "program": "dft", "energy_above_hull_meV_per_atom": 16, "magnetic_order": "ferrimagnetic", "kind_of_order_is_decided_in_this_method": false}, "notes_on_the_results": {"notes": ["HSE06 puts the conduction bottom at zone-boundary point k = (0, 0.5, −0.5), so the electrons' masses may differ from these.", "The gap of these bands, 0.20 eV, is well under HSE06's, 1.59, but HSE06 can overstate the gaps of such compounds, so either may be the nearer.", "The real crystal may be a metal, without these band edges.", "The remaining notes are on the crystal's structure and ground state.", "The crystal's relaxation began in space group C2/m with 16 atoms in the primitive cell, and didn't keep that symmetry.", "The magnetic order is undecided, since the runs disagree on how the lowest states rank.", "Against the structure on which the magnetic orders were first compared, the lowest one's relaxation strains the crystal by up to 1.0% and shifts atoms by up to 0.17 Å."]}, "run_times": {"this_property": ["r²SCAN+U single point with band energies, 5 runs (16 atoms, 7×7×7 k-mesh, spin-polarised): from 38 s (bands at 258 k-points) to 74 s (bands at 172 k-points) on 16 vCPUs (Intel Xeon), summing to 4.2 min.", "BoltzTraP2, band interpolation and Boltzmann transport (16 atoms, 6 bands, 687 irreducible k-points): 12 s on 4 vCPUs (AMD EPYC).", "Together these used 67 vCPU-minutes."]}}